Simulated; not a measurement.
{"formula": "Y2AgGa2", "space_group": "P4/mbm", "property": "optical response and colour of a metal", "method": {"name": "r²SCAN", "program": "dft", "known_error": "In our tests on 21 metals, its reflectance near 633 nm missed the measured one by 4 percentage points in the median, but by 19 to 28 in copper, TiN and AuAl₂, and in an earlier test by 38 in VN."}, "notes": ["The spectrum is that of independent particles, without local fields or spin–orbit coupling. The free electrons' damping isn't calculated, but taken as 0.1 eV. The transitions between bands are smeared by 0.1 eV, and their lifetimes, which would smooth peaks and dips, are left out.", "A reflectance is a flat surface's at normal incidence, and the colour is that of its mirror reflection in daylight. They and ε are means over polarisations. The film is free-standing and has that mean ε, and the sunlight is AM1.5G. The sphere is far smaller than the wavelength, and a value for a range is a mean over photon energy. The dip is the lowest clear local minimum from 390 to 750 nm, and its place is only rough.", "r²SCAN puts the filled d bands of Ag too high, so any transitions from them begin too low, in a true metal by some tenths of an eV.", "The lowest plasmon is taken as the first energy at which ε₁ rises through zero with an ε₂ under 2, or under 5 if that zero is sharp. The strongest peak of energy loss can lie far higher. Over 8 eV ε₁ often grazes zero, so the plasmon can be many eV wide, and another zero could have counted. Its energy hasn't been tested against measurement."], "structure": {"cell": {"a": 7.051, "c": 4.417}, "sites": [["Y", "4g", 0.1705, 0.6705, 0], ["Ag", "2b", 0, 0, 0.5], ["Ga", "4h", 0.3688, 0.8688, 0.5]], "relaxed_in": "r²SCAN", "starting_structure": "a calculated one from the Alexandria database"}, "values": {"unscreened_plasma_energy_of_free_electrons_eV": 3.63, "least_unscreened_plasma_energy_over_polarisations_eV": 3.55, "polarisation_of_plasmon_and_onset": "none, as they are those of the mean ε", "lowest_plasmon_eV": 13.27, "interband_onset_eV": null, "reflectance_percent": {"450 nm": 41, "550 nm": 44, "633 nm": 55, "650 nm": 56}, "permittivity_at_633_nm": {"ε1": -4.1, "ε2": 14}, "dip_in_reflectance": {"wavelength_nm": 510, "reflectance_percent": 40}, "interband_ε2": {"0.5 eV": 50, "0.75 eV": 35, "1 eV": 36, "1.25 eV": 26, "1.5 eV": 24, "2 eV": 14, "3 eV": 9.5, "5 eV": 8.8}, "plasmonic_quality_−ε1/ε2_at_633_nm": 0.28, "colour_CIELAB": {"L*": 74, "a*": 8, "b*": 6, "C*": 10}, "sunlight_absorbed_by_an_opaque_piece_percent": 43, "daylight_through_a_10_nm_film_percent": 37, "width_of_hyperbolic_range_eV": 0.0, "absorption_of_a_small_sphere_in_water_um2_per_um3": {"400 to 700 nm": 21, "700 to 1350 nm": 6.2}, "mean_interband_ε2_from_800_to_2500_nm": 32}, "ground_state": {"method": "r²SCAN", "program": "dft", "energy_above_hull_meV_per_atom": 44, "magnetic_order": "none"}, "notes_on_the_results": {"notes": ["The free electrons' plasma energy is 3.63 eV (3.6 across c and 3.8 along c). The mean ε₁ first rises through zero at 2.70 eV, but with an ε₂ of 9.3 that is too damped to count as a plasmon. The lowest zero that is sharp, or has little loss, is the plasmon at 13.27 eV.", "The mean ε₂ of the transitions between bands is already over 1 at 0.3 eV, the lowest energy that is looked at, so no onset is given. A clear window, in which it stays under 1 just above the plasmon, is looked for only where the plasmon lies under 5 eV.", "At 633 nm, depending on the polarisation, it reflects 58% across c and 51% along c, a contrast of 7 points.", "Between 0.5 and 5 eV, a small sphere of it in water absorbs with its most prominent peak at 2.12 eV, where its cross-section for each volume is 23 μm² per μm³ and ε is −1.1 + 4.1i for the polarisation that absorbs most. By 5 eV that cross-section has risen further, to 52. The sphere's plasmon needs ε₁ near −3.5 and a small ε₂.", "From 2.20 eV to 4.49 eV, ε₁ is negative for one polarisation and positive for another, and that is the widest of several such stretches. But to count as hyperbolic it has to be larger in size than ε₂ in both, and no such range is 0.05 eV wide. Within that stretch it comes nearest at 3.24 eV, where ε is −3.2 + 8.9i across c and 7.0 + 10i along c.", "The remaining notes are on the crystal's structure and ground state.", "Another structure of this formula, one from Alexandria in space group C2/m, lies 20 meV per atom below the crystal."]}, "run_times": {"this_property": ["r²SCAN single point with independent-particle optics (10 atoms, 252 k-points, 63-point k-mesh for the optics, 151 bands, k·p interpolation between the k-points): 64 s on 4 vCPUs (AMD EPYC)."]}}